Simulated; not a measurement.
{"formula": "C13H18N8", "space_group": "P-1", "property": "Bader charges", "method": {"name": "r²SCAN+rVV10, with Bader's analysis of the density", "program": "our DFT code", "known_error": "In our tests on over 100 crystals, our DFT code's and VASP's mean charges of an element differed by 0.01 e in the median, and by about 0.3 e at most, in perchlorates, where our DFT code's match a calculation with all the electrons."}, "notes": ["Sites are numbered by element in the order of the structure's list, and are given only where an element's atoms differ by 0.05 e or more.", "A Bader charge is not an oxidation state: in a salt it's usually smaller, and in an alloy it also counts how the atoms share the space.", "Our own script averages the atoms' charges, and gives any maximum of the density on a bond between two like atoms of a non-metal or metalloid to those atoms.", "The remaining notes are on the crystal's structure and ground state.", "In a crystal of molecules, the gap in r²SCAN+rVV10 was typically 35 to 45% narrower than by G₀W₀ in our tests."], "values": {"mean_charges_e": {"C": 0.59, "H": 0.1, "N": -1.19}, "charges_of_unlike_sites_e": {"C1": 1.23, "C2": -0.02, "C3": -0.01, "C4": 1.67, "C5": 0.38, "C6": 0.34, "C7": 1.62, "C8": -0.05, "C9": 0.34, "C10": 0.44, "C11": 1.05, "C12": 0.67, "C13": -0.03, "H1": 0.06, "H2": 0.02, "H3": 0.03, "H4": 0.02, "H5": 0.0, "H6": 0.06, "H7": 0.06, "H8": 0.09, "H9": 0.44, "H10": 0.03, "H11": 0.08, "H12": 0.09, "H13": 0.06, "H14": 0.03, "H15": 0.12, "H16": 0.52, "H17": 0.05, "H18": 0.09, "N1": -1.29, "N2": -1.29, "N3": -1.34, "N4": -1.32, "N5": -1.29, "N6": -0.86, "N7": -1.27, "N8": -0.83}, "mean_basin_volumes_Å3": {"C": 8.2, "H": 6.1, "N": 14.3}}, "structure": {"cell": {"a": 8.113, "b": 9.352, "c": 9.512, "alpha": 94.07, "beta": 104.75, "gamma": 105.96}, "sites": [["C", "2i", 0.0249, 0.4869, 0.2199], ["C", "2i", 0.1338, 0.9761, 0.7473], ["C", "2i", 0.2048, 0.946, 0.1361], ["C", "2i", 0.2152, 0.4581, 0.9121], ["C", "2i", 0.2239, 0.5351, 0.2935], ["C", "2i", 0.2443, 0.4421, 0.5358], ["C", "2i", 0.2465, 0.6848, 0.8352], ["C", "2i", 0.2496, 0.8574, 0.563], ["C", "2i", 0.2896, 0.9284, 0.7223], ["C", "2i", 0.3011, 0.3283, 0.5939], ["C", "2i", 0.3442, 0.3282, 0.3812], ["C", "2i", 0.3997, 0.0133, 0.1649], ["C", "2i", 0.4646, 0.0597, 0.7656], ["H", "2i", 0.0106, 0.8827, 0.7154], ["H", "2i", 0.1154, 0.0641, 0.6806], ["H", "2i", 0.1284, 0.7612, 0.5319], ["H", "2i", 0.1336, 0.0247, 0.0951], ["H", "2i", 0.163, 0.0221, 0.8625], ["H", "2i", 0.155, 0.8416, 0.0578], ["H", "2i", 0.1736, 0.9145, 0.237], ["H", "2i", 0.1874, 0.5222, 0.5763], ["H", "2i", 0.2019, 0.2571, 0.9781], ["H", "2i", 0.2294, 0.9421, 0.4925], ["H", "2i", 0.2675, 0.6521, 0.3457], ["H", "2i", 0.2939, 0.5297, 0.2101], ["H", "2i", 0.3031, 0.2957, 0.7007], ["H", "2i", 0.3631, 0.8232, 0.5473], ["H", "2i", 0.3801, 0.3038, 0.2823], ["H", "2i", 0.4202, 0.3769, 0.0221], ["H", "2i", 0.4639, 0.1481, 0.8479], ["H", "2i", 0.4894, 0.1115, 0.6706], ["N", "2i", 0.0365, 0.4114, 0.8483], ["N", "2i", 0.0695, 0.6499, 0.7692], ["N", "2i", 0.2747, 0.4419, 0.4005], ["N", "2i", 0.2851, 0.3603, 0.9829], ["N", "2i", 0.3266, 0.5935, 0.9093], ["N", "2i", 0.3475, 0.8231, 0.824], ["N", "2i", 0.3633, 0.2573, 0.4964], ["N", "2i", 0.4673, 0.1424, 0.1301]], "relaxed_in": "r²SCAN+rVV10", "starting_structure": "a measured one from the Crystallography Open Database"}, "ground_state": {"method": "r²SCAN+rVV10", "program": "our DFT code", "energy_above_hull_meV_per_atom": 164, "magnetic_order": "none"}, "run_times": {"this_property": ["Our DFT code, r²SCAN+rVV10 single point with Bader charges (78 atoms, 60 k-points): 29 s on 16 vCPUs (AMD EPYC)."]}}